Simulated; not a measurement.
{"material": "amorphous Si₅₂Al₃₆B₁₂ oxide", "family": "silicate glasses and oxynitrides", "design": {"base": "Si", "second": "B", "second_percent": 12, "third": "Al", "third_percent": 36, "fourth": null, "fourth_percent": 0, "nitrogen": 0}, "nominal_atomic_percent": {"Al": 13.04, "B": 4.35, "O": 63.77, "Si": 18.84}, "method": "The learned potential PET-MAD-S 1.6 cooled 6 melts of about 101 atoms (starting temperature 4300 to 4500 K) at 120 K/ps, with its pressure corrected to DFT's, to 45% of their starting temperature, and then to 300 K in a few ps. r²SCAN+rVV10 then relaxed each glass's atoms and volume at 0 K. Springs kept the hot anions from pairing. So fast a quench leaves more disorder than a real glass has, and the composition may really crystallise or unmix. VASP then calculated the cells in r²SCAN+rVV10 at one k-point, without spin. A learned potential proposes how the ions follow a strain or a field, and directions in which it slides are pinned. That can leave one cell's modulus a fifth too high. The moduli are Voigt's averages, an upper bound. Neighbours are counted within 1.32 times the cation's usual distance to its three nearest anions, and their means are over the cations. The mean bond length averages each kind of bond's median. The formation energy is from the elements' crystals and molecules, with no correction. The electrons' responses are plain r²SCAN's. The spectrum is of independent electrons on a finer mesh, with the empty bands raised by HSE06's shift. Tauc's line is fitted where α is 30,000 to 200,000 per cm, and no gap is given where it ends well below the cells' lowest transitions. The index is at 633 nm, from ε∞ in a finite field, with that spectrum's dispersion.", "check_against_measurements": {"summary": "Against measurements on dense films and bulk glasses of oxides and oxynitrides, this method's mean error, and its root-mean-square error in a change, were: density 1% low and 5% (45 cases); Young's modulus 18% low and 21% (29 cases); index 1% high and 3% (34 cases); dielectric constant κ 3% low and 37% (76 cases); Tauc gap 13% low and 23% (31 cases, and 1 with no value). Over amorphous materials of all sorts, they were 1% high and 2% for 50 bond lengths, and 1% high and 13% for 53 coordination numbers. No formation energy or thermal conductivity was compared.", "properties": {"density": {"bar": "met", "least_change_taken_as_resolved": "12%"}, "Young's modulus": {"bar": "missed, with an error in a change of 21% (23% among films), against a bar of 11% and 64% for predicting no change", "least_change_taken_as_resolved": "26%"}, "refractive index": {"bar": "missed, with an error in a change of 4.1% among films, against a bar of 3.5% and 19% for predicting no change", "least_change_taken_as_resolved": "7%"}, "dielectric constant κ": {"bar": "missed, with an error in a change of 37% (45% among films), against a bar of 15% and 90% for predicting no change", "least_change_taken_as_resolved": "57%"}, "Tauc gap": {"bar": "missed, with an error in a change of 23%, against a bar of 9% and 39% for predicting no change", "least_change_taken_as_resolved": "26%"}, "mean bond length": {"bar": "missed, with an error in a change of 2.7% among films, against a bar of 2% and 22% for predicting no change", "least_change_taken_as_resolved": "4%"}, "mean coordination number": {"bar": "missed, with an error in a change of 13% (15% among films), against a bar of 10% and 69% for predicting no change", "least_change_taken_as_resolved": "17%"}}}, "density_g_per_cm3": {"mean": 2.351, "standard_error": 0.037, "cells": 6}, "youngs_modulus_gpa": {"mean": 75.04, "standard_error": 4.302, "cells": 6}, "refractive_index": {"mean": 1.502, "standard_error": 0.013, "cells": 4}, "static_dielectric_constant": {"mean": 4.949, "standard_error": 0.267, "cells": 4}, "tauc_gap_ev": {"mean": 6.733, "standard_error": 0.055, "cells": 4}, "mean_coordination": {"mean": 3.986, "standard_error": 0.015, "cells": 6}, "mean_bond_length_angstrom": {"mean": 1.661, "standard_error": 0.003, "cells": 6}, "formation_energy_ev_per_atom": {"mean": -2.953, "standard_error": 0.008, "cells": 6}, "neighbours": {"Al": {"O": {"number": 4.266, "median_distance_angstrom": 1.782}}, "B": {"O": {"number": 3.074, "median_distance_angstrom": 1.371}}, "O": {"Al": {"number": 0.871, "median_distance_angstrom": 1.782}, "B": {"number": 0.214, "median_distance_angstrom": 1.371}, "Si": {"number": 1.181, "median_distance_angstrom": 1.623}}, "Si": {"O": {"number": 4.009, "median_distance_angstrom": 1.623}}}, "spectrum": {"note": "Near and below the gap it includes the defect states that so fast a quench leaves.", "photon_energy_ev": [5.7, 6.2, 6.7, 7.2, 7.7, 8.2, 8.7, 9.2, 9.7], "epsilon_2": [0.0, 0.003, 0.016, 0.065, 0.144, 0.262, 0.42, 0.672, 0.933]}, "notes_on_the_results": {"remarks": ["HSE06's highest filled and lowest empty levels at Γ, which may be a defect's, lie 5.97, 6.24, 6.16, 5.82 eV apart in the cells. It puts the six levels on each side of the gap 1.15 eV further apart, on average, than r²SCAN does.", "Tauc's line is fitted to the cells' mean r²SCAN spectrum of independent electrons, raised by that much, where α is 30,000 to 200,000 cm⁻¹. α first reaches 10,000 cm⁻¹ at 7.10 eV and 100,000 cm⁻¹ at 8.65 eV.", "The cells' own indices are 1.517, 1.467, 1.524, 1.501, and those cells' mean density is 2.335 g/cm³."]}, "run_times": ["melt and quench on the learned potential PET-MAD-S 1.6, 6 runs (97 to 102 atoms): 4,353 to 8,092 s each on 4 vCPUs (AMD EPYC, Intel Xeon).", "r²SCAN+rVV10 relaxation in VASP, 6 runs (97 to 102 atoms): 160 to 468 s each on 16 vCPUs (AMD EPYC, Intel Xeon).", "r²SCAN response to a field in VASP, 4 runs (97 to 102 atoms): 732 to 1,734 s each on 16 vCPUs (AMD EPYC, Intel Xeon).", "r²SCAN response to a field in VASP (again, by damped steps, as the Born charges had missed their sum rule), 2 runs (102 atoms): 1,702 to 2,540 s each on 16 vCPUs (AMD EPYC).", "r²SCAN+rVV10 force constants in VASP, 4 runs (97 to 102 atoms): 414 to 715 s each on 16 vCPUs (AMD EPYC, Intel Xeon).", "r²SCAN+rVV10 elastic constants in VASP, 6 runs (97 to 102 atoms): 672 to 2,057 s each on 16 vCPUs (AMD EPYC, Intel Xeon).", "HSE06 levels in VASP, 4 runs (97 to 102 atoms): 112 to 189 s each on 16 vCPUs (AMD EPYC, Intel Xeon).", "r²SCAN optical spectrum in VASP, 4 runs (97 to 102 atoms): 396 to 409 s each on 16 vCPUs (AMD EPYC, Intel Xeon)."]}